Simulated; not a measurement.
{"step": "Al(CH3)2I* → Al(CH3)I* + CH3*", "face": "Al₃Ta(110)", "about": "Part of a network of reactions for the thermal atomic layer deposition of Al3Ta on itself. The slab was cut from the crystal at rev-vdW-DF2's lattice (a = 3.846, c = 8.550 Å), and is 8.1 Å thick, with its lowest 57% of atoms held and Al outermost. In rev-vdW-DF2 it had the lowest surface energy of 23 endings of 9 low-index faces that aren't polar, each in its smallest cell, at chemical potentials midway between those of the film's equilibria with its two neighbouring solids. In rev-vdW-DF2's tests of this slab with Cl, CO and an adatom, a finer k-mesh than the energies' moved an energy of adsorption by up to 0.01 eV (0.7%), a wider cell (where the site was the same) by 0.01 eV (0.6%), and more held layers by 0.04 eV (2.3%), where the percentages are of those energies' mean size.", "method": "Plane-wave PAW DFT in our DFT code. rev-vdW-DF2 made the structures and vibrations, from starts that learned potentials proposed, and r²SCAN+rVV10, optB88-vdW and RPBE are single points on those structures. optB88-vdW is close kin to rev-vdW-DF2, so their agreement shows little, and RPBE has no dispersion, so it binds large fragments too weakly. A star marks what is adsorbed. Each fragment is alone in its cell on a clean face, where a film that grows is crowded and rough. Energies are electronic, with no zero-point energy unless they say so. The slab is Al66Ta18, with its lowest 48 atoms held, in a cell of 1.40 nm² by 25 Å, with a dipole correction. Its k-mesh is 2×2 shifted for structures and 3×3 for energies, which are extrapolated from a Gaussian smearing of 0.2 eV. Each energy had a search for lower electronic states. rev-vdW-DF2's also tested for a magnet, and the other methods have spin only where it found one. Wavenumbers are with the slab held still, so by the reduced mass the stretch of a bond to one of its atoms is too low, by up to about half where that atom is much the lighter. Reactants and products are each at their lowest found, and apart, from runs that aren't among those timed here. Free molecules and solids were relaxed in rev-vdW-DF2 too, in cells and meshes of their own, and each method has one cutoff for them and the slab. Atoms count as bonded within 1.22 times the sum of their covalent radii plus 0.1 Å, and hollows of different stacking aren't told apart.", "search": "The learned potential PET-MAD began 18 scans and 40 guesses with the bonds half made, and refined the lowest, which it also tried at 24 other places. Another learned potential climbed from 32 copies of the lowest tops. DFT tried 3 of the lowest paths, and a lower one may exist. Moves between sites and conformers are taken to be faster than the step. One calculator jumped between all these structures, which is the likely cause of any warning on its trajectory's energy.", "known_errors": ["Against 15 barriers of small molecules on Ru, Rh, Ir and NiAl, derived from measurements (three are those of functionals that match molecular beams, one of them RPBE), the mean absolute error was 0.41 eV (46% of the mean size) in rev-vdW-DF2, 0.50 (55%) in r²SCAN+rVV10, 0.35 (39%) in optB88-vdW and 0.16 (18%) in RPBE. On average rev-vdW-DF2 put the 7 from the gas 0.56 eV (77%) too low, the 5 splittings on the surface 0.29 eV (31%) too low and the 3 recombinations 0.28 eV (22%) too high. In rev-vdW-DF2, 29 differences between them of over 0.2 eV (0.87 on average) were 58% off, and 86% had the right sign. So rev-vdW-DF2 missed our pass mark (0.2 eV and 25%, with differences under 50% off and 85% right in sign). RPBE met it. Trends between faces are barely tested. No measured case had a halogen, a precursor or a large ligand, or was on Mo or a silicide.", "In all 26 whole reactions that were checked against tabulated enthalpies (of metal halides, carbonyls and RuO₄), all four methods put the way from the gaseous precursor to the film too far uphill, by a mean 1.6 to 1.9 eV a molecule (47% to 57% of the mean size). Their spread doesn't show this error, and how it's shared among the steps is unknown.", "A random 162 steps were searched again on PET-MAD alone, about three times as hard and from another seed. In rev-vdW-DF2 its top was over 0.1 eV lower (about 14% of a typical barrier) in 24, and that much higher in 11. Only 10 of the lower ones were converged saddles that lead to the products, and those were at most 0.5 eV lower.", "As a test of the program alone, VASP made r²SCAN+rVV10 single points on the same structures for 1099 steps of smaller fragments without spin. Its barriers differed from our DFT code's by a mean 0.004 eV (0.6% of their mean size), and by at most 0.03."], "outcome": "In DFT a rough band between a minimum of the reactants and one of the products showed no saddle above both, so the top is the highest minimum on it.", "top_above_the_reactants_eV": {"rev-vdW-DF2": 0.02, "r²SCAN+rVV10": 0.09, "optB88-vdW": 0.01, "RPBE": 0.0, "range": "0.09 eV, of values near zero (0.08 eV without RPBE)"}, "top_above_the_free_molecule_eV": {"rev-vdW-DF2": -1.59, "r²SCAN+rVV10": -1.7, "optB88-vdW": -1.57, "RPBE": -0.67, "range": "1.03 eV, 75% of their mean size (0.13 eV without RPBE)", "signs": "agree"}, "reaction_energy_eV": {"rev-vdW-DF2": 0.22, "r²SCAN+rVV10": 0.34, "optB88-vdW": 0.2, "RPBE": 0.07, "range": "0.27 eV, 130% of their mean size (0.14 eV without RPBE)", "signs": "agree"}, "rates": {"about": "By transition-state theory, at kT/h over the highest in free energy of the top and the two sides, with no tunnelling, diffusion or count of equivalent paths. Where two fragments meet, a constant is per site, and is to be multiplied by both coverages. The adsorbate's atoms vibrate harmonically on a rigid slab, with imaginary modes and those under 50 cm⁻¹ raised to that, which understates the entropy of what is loosely bound.", "°C": [200, 300, 400], "forward": {"rev-vdW-DF2_zero_point_change_to_the_top_eV": 0.0, "rev-vdW-DF2_prefactor_over_the_top_at_300_°C_per_s": "5.8e+13", "log10_rate_constant_per_s": {"rev-vdW-DF2": [12.0, 12.5, 12.9], "r²SCAN+rVV10": [10.8, 11.5, 12.0], "optB88-vdW": [12.3, 12.7, 13.1], "RPBE": [13.0, 13.1, 13.1], "range": [2.2, 1.6, 1.1], "range_without_RPBE": [1.5, 1.2, 1.1]}}, "backward": {"rev-vdW-DF2_zero_point_change_to_the_top_eV": 0.01, "rev-vdW-DF2_prefactor_over_the_top_at_300_°C_per_s": "3.2e+12", "log10_rate_constant_per_s": {"rev-vdW-DF2": [13.0, 13.1, 13.1], "r²SCAN+rVV10": [13.0, 13.1, 13.1], "optB88-vdW": [13.0, 13.1, 13.1], "RPBE": [12.3, 12.3, 12.3], "range": [0.7, 0.8, 0.8], "range_without_RPBE": [0.0, 0.0, 0.0]}}, "from_the_gas": {"about": "Of an ideal gas that is trapped at every collision, and then either leaves or takes this step, on 15 sites a nm².", "collisions_per_site_and_s_at_10_Pa": [6000.0, 5400.0, 5000.0], "log10_chance_per_collision": {"rev-vdW-DF2": [0.0, 0.0, 0.0], "r²SCAN+rVV10": [0.0, 0.0, 0.0], "optB88-vdW": [0.0, 0.0, 0.0], "RPBE": [0.0, -0.2, -0.6], "range": [0.0, 0.2, 0.6], "range_without_RPBE": [0.0, 0.0, 0.0]}}}, "in_rev-vdW-DF2": {"apart": {"Al(CH3)2I*": "Al to 3 Al and 1 Ta; C to 1 Al; I to 1 Al", "Al(CH3)I*": "Al to 4 Al and 1 Ta; I to 1 Al", "CH3*": "C to 1 Al"}, "along_the_path": {"before": {"eV_against_the_top_on_the_structures_mesh": -0.02, "parting_Al1–C2_Å": 2.31, "bonded": "Al to 3 Al and 1 Ta; C to 1 Al; I to 1 Al"}, "top": {"eV_against_the_top_on_the_structures_mesh": 0.0, "parting_Al1–C2_Å": 2.95, "bonded": "Al to 4 Al and 1 Ta; C to 1 Al; I to 1 Al"}, "after": {"eV_against_the_top_on_the_structures_mesh": 0.0, "parting_Al1–C2_Å": 2.95, "bonded": "Al to 4 Al and 1 Ta; C to 1 Al; I to 1 Al"}}, "at_the_top": {"bonds_to_the_slab_Å": {"Al1–Ta(s)": [2.7], "Al1–Al(s)": [2.91, 2.91, 2.95, 3.04], "C2–Al(s)": [2.04], "I10–Al(s)": [2.82]}, "own_bonds_Å": {"Al1–C6": 1.98, "Al1–I10": 2.78}, "bader_charge_e": -0.95, "bader_charges_e": {"Al1": 1.24, "C2": -0.72, "C6": -0.72, "I10": -0.72}, "work_function_eV": {"clean": 4.01, "with_it": 4.22}, "d_band_centre_of_the_bonded_atoms_when_clean_eV": 0.47, "largest_move_of_a_slab_atom_Å": 0.3, "wavenumbers_cm-1": "13i 29 43 80 85 98 109 133 158 168 208 245 432 594 600 617 641 662 1173 1180 1379 1388 1394 1398 2904 2915 2975 2987 2992 3005", "structure_Å": "Al1 0.00 0.00 1.47; C2 -1.58 2.34 2.32; H3 -2.56 2.04 2.72; H4 -1.48 3.43 2.48; H5 -0.82 1.87 2.97; C6 1.38 0.20 2.88; H7 1.25 1.12 3.48; H8 2.38 0.23 2.43; H9 1.34 -0.65 3.57; I10 -1.85 -1.56 2.83; Ta(s) -0.19 -0.01 -1.23; Al(s) -1.60 2.19 0.29; Al(s) 1.18 -2.19 -0.05; Al(s) 1.20 2.15 -0.09; Al(s) -1.61 -2.18 0.09"}}, "notes": ["No barrier was sought between the gas and its adsorbed state.", "In rev-vdW-DF2, r²SCAN+rVV10, optB88-vdW, RPBE the top lies below the reactants or the products, so the barrier is only the rise to the higher of those."], "run_times": ["a search for a fragment's poses with the learned potential PET-MAD (94 atoms): 569 s on 16 vCPUs (AMD EPYC).", "a search for a step's saddles with the learned potential PET-MAD (94 atoms): 968 s on 16 vCPUs (AMD EPYC).", "rev-vdW-DF2 search for a saddle and its ends in our DFT code, with the learned potential PET-MAD choosing the steps, 2 runs (94 atoms): 492 to 1,219 s each on 16 vCPUs (AMD EPYC).", "rev-vdW-DF2 relaxation of a slab in our DFT code (84 atoms): 35 s on 16 vCPUs (AMD EPYC).", "rev-vdW-DF2 single point on a slab in our DFT code, with a search for lower electronic states, 3 runs (84 to 94 atoms): 18 to 260 s each on 16 vCPUs (AMD EPYC).", "r²SCAN+rVV10 single point on a slab in our DFT code, with a search for lower electronic states, 2 runs (84 to 94 atoms): 126 to 229 s each on 16 vCPUs (AMD EPYC, Intel Xeon).", "optB88-vdW single point on a slab in our DFT code, with a search for lower electronic states, 2 runs (84 to 94 atoms): 29 to 48 s each on 16 vCPUs (AMD EPYC).", "RPBE single point on a slab in our DFT code, with a search for lower electronic states, 2 runs (84 to 94 atoms): 28 to 43 s each on 16 vCPUs (AMD EPYC).", "searches for saddles and their ends with a learned potential, and not DFT (94 atoms): 34 s on one shared H100.", "rev-vdW-DF2 force constants of an adsorbate by finite differences in our DFT code, 2 runs (94 atoms): 454 to 507 s each on 16 vCPUs (AMD EPYC)."]}